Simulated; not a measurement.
{"formula": "Y2Cu4SnGe3", "space_group": "P-4m2", "property": "relaxed structure and formation energy", "method": {"name": "r²SCAN", "program": "dft", "known_error": "On alloys and other crystals with few anions or none in our tests, it missed measured formation enthalpies by 0.05 eV per atom and volumes by 1.5% on average. Its competing phases and elements may have used any of our builds. Put on one zero, their energies agreed within 0.13 meV per atom in nine of ten, but about one magnetic run in fifty ended in another state."}, "notes": ["A learned potential took the relaxation's first steps, and DFT finished it. No distortion of lower symmetry was looked for, except any that an order of spins or orbitals brings, so the crystal may be unstable against one.", "The values with spin–orbit coupling rest on a further run, with no atom moved. All the others leave it out.", "The hull is built from a list of measured and predicted phases of these elements, in the same method. Most of those were relaxed by a learned potential and then loosely by DFT, which in a few left the potential's cell as it was.", "In our tests the cohesive energies of 22 transition metals missed by 0.4 eV per atom on average, and a compound carries its elements' errors in proportion.", "The states at the Fermi level are averaged over about 0.1 eV.", "A label such as Cu1 counts that element's sites, in the structure's order.", "The formation energy is relative to hcp Y (ferromagnetic in r²SCAN, unlike the real metal; the moments lower that metal by about 40 meV per Y atom), fcc Cu, grey Sn and diamond Ge.", "Our list of phases has no other structure of this formula, so none was compared.", "r²SCAN puts grey tin, the reference for Sn, about 0.1 eV per atom too far below white tin, the metal (against the real difference in Mehl et al., arXiv:2010.07168). So a metal's formation energy can be about 0.1 eV too high for each Sn atom, as our fit to measured intermetallics also finds, with a wide scatter. That changes its energy above the hull only where elemental Sn is a competing phase."], "structure": {"cell": {"a": 4.096, "c": 10.503}, "sites": [["Y", "2g", 0, 0.5, 0.228], ["Cu", "1a", 0, 0, 0], ["Cu", "1b", 0.5, 0.5, 0], ["Cu", "2g", 0, 0.5, 0.6487], ["Sn", "1c", 0.5, 0.5, 0.5], ["Ge", "1d", 0, 0, 0.5], ["Ge", "2g", 0, 0.5, 0.8714]], "relaxed_in": "r²SCAN", "before_relaxation": {"source": "a calculated one from the Alexandria database", "space_group": "P-4m2", "cell": {"a": 4.152, "c": 10.486}, "sites": [["Y", "2g", 0, 0.5, 0.2296], ["Cu", "1a", 0, 0, 0], ["Cu", "1b", 0.5, 0.5, 0], ["Cu", "2g", 0, 0.5, 0.6485], ["Sn", "1c", 0.5, 0.5, 0.5], ["Ge", "1d", 0, 0, 0.5], ["Ge", "2g", 0, 0.5, 0.8722]]}}, "values": {"formation_energy_eV_per_atom": -0.469, "energy_above_hull_meV_per_atom": 48, "cohesive_energy_eV_per_atom": 4.34, "band_gap_eV": 0.0, "states_at_fermi_level_per_eV_per_atom": 0.33, "unenhanced_sommerfeld_coefficient_mJ_per_K2_per_mol_of_atoms": 0.79, "density_g_per_cm3": 7.24, "volume_Å3_per_atom": 17.62, "magnetic_order": "none", "formation_energy_with_spin_orbit_eV_per_atom": -0.469, "band_gap_with_spin_orbit_eV": 0.0, "states_at_fermi_level_with_spin_orbit_per_eV_per_atom": 0.33, "dimensions_of_bonding": 3, "is_polar": false, "nearest_neighbours_Å": {"Cu–Ge": 2.34, "Cu–Sn": 2.58, "Y–Ge": 3.08}, "neighbours": {"Y": "6 Ge (4 at 3.08 and 2 at 3.51 Å), 8 Cu (4 at 3.15 and 4 at 3.17 Å) and 2 Sn at 3.51 Å [1 more Ge at 3.75 Å]", "Cu1 and Cu2": "4 Ge at 2.45 Å, 4 Cu at 2.90 Å and 4 Y at 3.15 Å", "Cu3": "3 Ge (1 at 2.34 and 2 at 2.58 Å), 2 Sn at 2.58 Å and 4 Y at 3.17 Å", "Sn": "4 Cu at 2.58 Å, 4 Ge at 2.90 Å and 4 Y at 3.51 Å [distorted cuboctahedron]", "Ge1": "4 Cu at 2.58 Å, 4 Sn at 2.90 Å and 4 Y at 3.51 Å [distorted cuboctahedron]", "Ge2": "5 Cu (1 at 2.34 and 4 at 2.45 Å) and 4 Y at 3.08 Å"}, "shortest_distances_of_other_pairs_Å": {"Ge–Ge": 3.96}, "lowest_mixture_of_other_formulas": [{"formula": "YCu2Ge2", "space_group": "I4/mmm", "share_of_atoms": 0.75, "formation_energy_eV_per_atom": -0.552, "structure_is_from": "the Materials Project"}, {"formula": "Y3Cu4Sn4", "space_group": "Immm", "share_of_atoms": 0.183, "formation_energy_eV_per_atom": -0.567, "structure_is_from": "the Materials Project"}, {"formula": "Cu", "share_of_atoms": 0.033}, {"formula": "Sn", "share_of_atoms": 0.033}], "energy_above_that_mixture_meV_per_atom": 48}, "notes_on_the_results": {"notes": ["No lower state came from starting with parallel or opposed spins."]}, "run_times": {"relaxation_and_ground_state": ["The learned potential PET-MAD, first guess at the structure, which DFT may not use (10 atoms): 16 s on 4 vCPUs (AMD EPYC).", "r²SCAN single point, 10 runs: from 11 s (10 atoms, 196 k-points, light settings) to 56 s (20 atoms, 98 k-points, spin-polarised, light settings) on 4 vCPUs (AMD EPYC), summing to 4.3 min.", "r²SCAN single point, 2 runs (20 atoms, 108 k-points, spin-polarised, light settings): 26 to 30 s each on 16 vCPUs (AMD EPYC).", "r²SCAN relaxation, 2 runs (10 atoms, 5 steps): 14 s (256 k-points) and 18 s (486 k-points) on 16 vCPUs (AMD EPYC).", "r²SCAN single point with band energies (10 atoms, 256 k-points, bands at 126 k-points): 14 s on 16 vCPUs (AMD EPYC).", "r²SCAN single point with density of states (10 atoms, 147 k-points, 1,176-point k-mesh for the density of states): 32 s on 4 vCPUs (AMD EPYC).", "r²SCAN+SOC single point with density of states (10 atoms, 147 k-points, 1,176-point k-mesh for the density of states): 34 s on 16 vCPUs (AMD EPYC).", "Together these used 57 vCPU-minutes."]}}